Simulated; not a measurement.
{"material": "amorphous C₉₀Si₁₀ at 3.299 g/cm³", "nominal_atomic_percent": {"C": 90.0, "Si": 10.0}, "how_its_cells_were_made": "Learned potentials (NEPs) cooled 6 melts of about 100 atoms (starting temperature 5300 to 6000 K) at 46 to 840 K/ps, at the stated density. Of several coolings of each, the amorphous one of lowest energy was annealed by the learned potential PET-MAD. The amorphous ones were 6 from NEP89. VASP, in r²SCAN+rVV10 without spin, then relaxed each glass's atoms at 0 K. Springs hindered gas molecules from forming while it was hot. The density is an input. So fast a quench leaves far more dangling bonds than a real film has, and the composition may really crystallise or unmix.", "cells": 6, "density": {"method": "It's an input.", "g_per_cm3": 3.3}, "pressure": {"method": "The static pressure at that density, in r²SCAN+rVV10 by our DFT code.", "known_error": "It was within 1.5 GPa of VASP's in 19 films. It depends on the quench, and isn't a prediction of a deposited film's stress.", "caution": "Some of these results are doubtful; see the notes after them.", "gpa": 12.5, "notes_on_the_results": {"caution": ["At this density the quenched network is strongly compressed, so the values below aren't those of a film that is free of stress."]}}, "thermal_conductivity": {"method": "Calculated by the harmonic theory of Allen and Feldman, in r²SCAN+rVV10 without spin, by our plane-wave PAW DFT code. That relaxed each cell's atoms again at its volume, to 0.003 eV/Å, and found its force constants by perturbation theory, at 500 eV and the k-point (¼, ¼, ¼). They were interpolated to 4×4×4 wavevectors, with the long-ranged forces of the Born charges. Those forces are left out in cells 2, 3, 4, 5 and 6, and the levels there are smeared by 0.05 eV. A mode's diffusivity sums its couplings to the others by the heat flux, and we gave that sum's delta function a Gaussian's standard deviation of 2.8 to 2.9 meV, which is four spacings of the lower half of the modes. The modes have Bose–Einstein statistics, and the structure is frozen at every temperature. Anharmonicity, the long free paths of sound waves, any electrons' heat and a film's interfaces are left out.", "known_error": "It failed its check, and can read far too low. For 17 films of silicon nitride, silicon and carbon at room temperature, it gave a median 0.7 of the measured value, and 0.4 to 1.0 for eight in ten. It told them apart no better than one constant does. Hydrogenated silicon came out at a third of the measured value, and a bulk diamond-like carbon at under a tenth. Three carbon films read 0.8 to 1.5 at room temperature, and 0.4 to 0.9 at 100 K.", "numerical_tests": "In tests on ten networks' cells, more k-points moved the value at 300 K by 1% or less, and the Born charges' forces by up to 3%. Twice the atoms raised silicon's by 11%. VASP's force constants, with our own sum, agreed within about 1% in one cell.", "cautions": ["Some of these results are doubtful; see the notes after them."], "at_300_k_w_per_m_k": 1.73, "its_standard_error_over_the_cells": 0.02, "by_cell_at_300_k_w_per_m_k": {"1": 1.75, "2": 1.74, "3": 1.77, "4": 1.76, "5": 1.75, "6": 1.63}, "thermal_diffusivity_at_300_k_mm2_per_s": 0.813, "by_temperature_w_per_m_k": {"100 K": 0.397, "150 K": 0.751, "200 K": 1.11, "250 K": 1.45, "300 K": 1.73, "400 K": 2.17, "500 K": 2.45, "600 K": 2.64}, "notes_on_the_results": {"cautions": ["In cells 2, 3, 4 and 5, halving or doubling the Gaussian changes the value at 300 K by 11 to 15%.", "In every cell, halving or doubling the Gaussian changes the value at 100 K by 29 to 45%.", "Cell 5: Its response to a field was very uneven, or off by over 10% by the program's estimate, so it was run again without the field."]}}, "minimum_thermal_conductivity": {"method": "Cahill and Pohl's formula, for comparison, with the speeds of sound from Voigt's averages of VASP's r²SCAN+rVV10 elastic constants. For those a learned potential proposed how the ions follow a strain.", "known_error": "For 17 films, the value at 300 K was a median 0.75 of the measured one, and 0.55 to 1.5 for eight in ten. It told them apart no better than one constant does.", "longitudinal_and_transverse_speeds_km_per_s": [14.6, 9.06], "at_300_k_w_per_m_k": 1.9, "at_high_temperature_w_per_m_k": 5.1}, "thermodynamics": {"method": "Our harmonic sums over the same r²SCAN+rVV10 modes of our DFT code, at constant volume.", "known_error": "They weren't checked against measurements. They leave out anharmonicity, expansion, the glass transition and the configurational entropy.", "heat_capacity_j_per_g_k": {"100 K": 0.0745, "150 K": 0.189, "200 K": 0.333, "250 K": 0.49, "300 K": 0.646, "400 K": 0.922, "500 K": 1.13, "600 K": 1.29}, "vibrational_entropy_at_300_k_j_per_k_and_mole_of_atoms": 4.69, "zero_point_energy_mev_per_atom": 159.0}, "vibrations": {"method": "Our sums over the same harmonic r²SCAN+rVV10 modes and Allen–Feldman diffusivities of our DFT code, with the cells pooled. A participation ratio is 1 where all atoms share a mode's energy equally.", "known_error": "They weren't checked against measurements. In four cells of various glasses, VASP's wavenumbers agreed within about 5 cm⁻¹ (root mean square). So small a cell describes the lowest band poorly, and overstates a localised mode's participation ratio.", "columns": ["per cent of the modes", "their mean diffusivity in mm²/s", "per cent of the conductivity at 300 K", "their mean participation ratio at Γ", "per cent of the infrared intensity at Γ, by the Born charges of cell 1"], "by_wavenumber_per_cm": {"0 to 100": [0.1, 8.33, 2.4, null, 0.0], "100 to 200": [1.3, 2.811, 12.2, 0.06, 5.5], "200 to 300": [3.8, 1.308, 15.5, 0.16, 6.1], "300 to 400": [5.9, 0.894, 14.7, 0.25, 7.5], "400 to 500": [6.9, 0.838, 13.8, 0.38, 7.9], "500 to 600": [7.9, 0.791, 12.6, 0.47, 15.5], "600 to 700": [8.9, 0.718, 10.6, 0.5, 7.7], "700 to 800": [9.0, 0.633, 7.5, 0.5, 8.1], "800 to 900": [9.1, 0.533, 5.0, 0.46, 9.1], "900 to 1000": [9.4, 0.406, 3.0, 0.41, 7.0], "1000 to 1100": [10.4, 0.272, 1.7, 0.39, 8.5], "1100 to 1200": [10.6, 0.179, 0.8, 0.33, 8.8], "1200 to 1300": [8.4, 0.097, 0.3, 0.23, 4.9], "1300 to 1400": [4.3, 0.046, 0.0, 0.12, 1.4], "1400 to 1500": [2.3, 0.018, 0.0, 0.06, 0.7], "1500 to 1600": [0.8, 0.006, 0.0, 0.03, 0.6], "1600 to 1700": [0.6, 0.004, 0.0, 0.03, 0.0], "1700 to 1800": [0.2, 0.0, 0.0, 0.02, 0.0], "1800 to 1900": [0.1, 0.0, 0.0, 0.02, 0.5]}}, "run_times": ["r²SCAN+rVV10 relaxation, perturbation theory with a field and Allen–Feldman sums in our DFT code, 2 runs (100 atoms): 387 to 389 s each on 16 vCPUs (AMD EPYC).", "r²SCAN+rVV10 relaxation, perturbation theory and Allen–Feldman sums in our DFT code, 5 runs (100 atoms): 224 to 313 s each on 16 vCPUs (AMD EPYC)."]}